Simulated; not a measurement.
{"material": "P2₁3 CoSi(100) on Fm-3m DyH₂(111)", "family": "joints between two conductors", "design": {"substrate": "DyH2", "film": "CoSi", "fit": 1}, "method": "One abrupt interface between two stoichiometric slabs in vacuum, at 0 K, with the film strained to the substrate. Indices are on the axes of each space group's standard setting. Each crystal was relaxed beforehand in r²SCAN+rVV10 in VASP. The learned potential PET-MAD ranked its faces and endings, and with D3 chose the arrangement, and but for magnetic metals and some other magnets set the film's thinning and inner displacements and each slab's far face, which DFT holds as they are. r²SCAN+rVV10 in our DFT code (PAW, 480 eV, dipole correction) relaxed up to 6 Å on each side of the interface, and the same atoms of each slab alone, for up to three pairs of endings. The values are those of the pair with the highest work of separation less the cost of its two cuts, which is the potential's less what the bare slabs gain in DFT.", "check_against_measurements": {"summary": "The works were compared with published values for 30 pairs. The 6 pairs of solid elements, whose values rest on estimated surface energies, were 0.27 J/m² off (root mean square), but the 24 of a metal on a carbide, nitride or boride, mostly measured as liquid drops and then raised by 28% (the median by which the solid metals' calculated surface energies exceed their liquids' measured surface tensions), were 1.3 J/m² too high on average, and their differences hardly beat predicting none (1.15 against 1.26 J/m²). The work functions of 41 faces, nearly all of elements, were 0.31 eV off, and 0.11 eV too low on average. Works between other compounds, and the distance, are unchecked. About a fifth of the library was added after this comparison: most of its magnets, ordered alloys and semimetals, every crystal of over 24 atoms, and those with Pr, Nd or a noble gas.", "properties": {"work of separation": {"bar": "missed, with an error in a change of 1.18 J/m², against a bar of 0.45 and 1.44 for predicting no change", "least_change_taken_as_resolved": "1.45 J/m²"}, "contact potential": {"bar": "missed, with an error in a change of 0.41 eV, against a bar of 0.30 and 0.82 for predicting no change", "least_change_taken_as_resolved": "0.45 eV"}}}, "known_limit": "Where our DFT code holds a lanthanide's 4f shell in the core, it uses pslibrary's PAW files with an added f projector. That projector was set by agreement with VASP, so a repeat in VASP isn't wholly independent.", "warnings": ["The 4f electrons of Dy are held in the core, as for a trivalent atom, by pslibrary's PAW files with an added f projector that was set by agreement with VASP.", "Nothing tests how far the two crystals would react in time, or whether this interface could be grown. Other faces, endings or oxygen contents can give very different values."], "caution": "Some of these results are doubtful; see the notes after them.", "substrate": {"formula": "DyH2", "space_group": "Fm-3m", "lattice_lengths_A": [5.168, 5.168, 5.168], "face": "(111)", "cells_in_the_ending": 1, "outer_planes_before_relaxing": "H, Dy at 0.7 Å, H at 1.5 Å, H at 3.0 Å", "on_the_relaxed_bare_face": "each element's outermost atom lies at a depth of 0.0 Å for H and 0.9 Å for Dy", "bare_work_function_eV": 2.96}, "film": {"formula": "CoSi", "space_group": "P2_13", "lattice_lengths_A": [4.376, 4.376, 4.376], "face": "(100)", "cells_in_the_ending": 1, "outer_planes_before_relaxing": "CoSi, CoSi at 0.9 Å, CoSi at 2.2 Å", "on_the_relaxed_bare_face": "each element's outermost atom lies at a depth of 0.0 Å for Si and 0.0 Å for Co", "note": "The lattice lengths are the unstrained crystal's, and the bare levels the strained film's.", "bare_work_function_eV": 4.58}, "fit": "3 cells of CoSi(100) on 5 of DyH₂(111), with [011] along [1-21], in 57.8 Å² and 132 atoms; the film is strained by +2.3% and −1.6% in the plane and −0.1% along its normal", "values": {"work_of_separation_J_per_m2": 2.59, "shortest_distance_across_A": 1.6, "contact_potential_eV": 1.63}, "standard_errors": {}, "definitions": {"work_of_separation_J_per_m2": "The energy to part the interface into two relaxed slabs, with the film still strained.", "shortest_distance_across_A": "The shortest distance between an atom of the substrate and one of the film.", "contact_potential_eV": "The film's work function less the substrate's, on the bare faces that join."}, "search": ["the learned potential PET-MAD, with D3's dispersion, relaxed 32 placings, and has a work of separation of 2.76 J/m² for this one", "DyH₂ ends, before relaxing and in one cell of its face, in H, Dy at 0.7 Å, H at 1.5 Å, H at 3.0 Å", "CoSi ends, before relaxing and in one cell of its face, in CoSi, CoSi at 0.9 Å, CoSi at 2.2 Å", "CoSi is chiral, and the search may have laid it in either hand", "the potential has no spin, and was given Y in place of Dy"], "other_endings": [], "bonding": "shortest distance across 1.60 Å (Co–H, the film's atom first); contacts within 1.17 times their covalent radii and 0.7 Å of both atoms' shortest: Co–H 3.5 per nm² at 1.60 Å, Co–Dy 6.9 per nm² at 2.64–3.35 Å, Si–Dy 17.3 per nm² at 2.78–3.40 Å", "structure": {"cell_A": [[0.0, 6.33, 0.0], [-9.136, -3.165, 0.0], [0.0, 0.0, 38.4]], "symbols": "H Dy H H Dy H H Dy H H Dy H H Dy H H Dy H H Dy H H Dy H H Dy H H Dy H H Dy H H Dy H H Dy H H Dy H H Dy H H Dy H H Dy H H Dy H H Dy H H Dy H Co Si Si Co Co Si Si Co Co Si Si Co Co Si Si Co Co Si Si Co Co Si Si Co Co Si Si Co Co Si Si Co Co Si Si Co Co Si Si Co Co Si Si Co Co Si Si Co Co Si Si Co Co Si Si Co Co Si Si Co Co Si Si Co Co Si Si Co Co Si Si Co", "substrate_atoms": 60, "positions_from_the_learned_potential_A": [[-7.32, 2.11, 7.29], [-7.32, -0.0, 8.22], [-5.49, 1.05, 8.9], [-7.32, -0.0, 10.41], [-5.49, 1.05, 11.19], [-7.32, 2.11, 11.94], [-5.5, 1.05, 13.46], [-7.32, 2.1, 14.21], [-7.31, 0.01, 15.01], [-7.42, 2.17, 16.48], [-7.25, 0.02, 17.34], [-5.51, 1.02, 16.56], [-3.66, 2.11, 7.29], [-3.66, -0.0, 8.22], [-1.84, 1.05, 8.9], [-3.66, -0.0, 10.41], [-1.83, 1.05, 11.19], [-3.66, 2.11, 11.94], [-1.81, 1.07, 13.45], [-3.66, 2.12, 14.1], [-3.66, 0.01, 14.83], [-3.67, 2.08, 16.31], [-3.62, -0.01, 17.02], [-1.75, 1.07, 16.37], [-5.49, -1.05, 7.29], [-5.49, 3.16, 8.22], [-3.67, 4.22, 8.9], [-5.49, 3.16, 10.41], [-3.66, 4.22, 11.19], [-5.49, -1.06, 11.94], [-3.66, 4.24, 13.45], [-5.51, -1.07, 14.17], [-5.49, 3.14, 14.96], [-5.58, -1.14, 16.4], [-5.39, 3.08, 17.23], [-3.69, 4.21, 16.5], [-0.01, 2.11, 7.29], [-0.01, 6.33, 8.22], [-7.32, -2.11, 8.9], [-0.01, -0.0, 10.41], [-7.32, -2.11, 11.19], [-0.01, 2.11, 11.94], [-7.32, -2.12, 13.47], [-9.12, -1.06, 14.22], [-9.11, 3.17, 15.0], [-9.03, -0.99, 16.49], [-0.05, 0.06, 17.36], [-7.17, -2.1, 17.95], [-1.83, 5.28, 7.29], [-1.83, 3.16, 8.22], [-0.01, 4.22, 8.9], [-1.84, 3.16, 10.41], [-0.01, 4.22, 11.19], [-1.84, 5.27, 11.94], [-9.13, 1.05, 13.46], [-1.79, 5.28, 14.15], [-1.83, 3.18, 14.89], [-1.72, 5.23, 16.4], [-1.93, 3.15, 17.11], [-0.19, 4.18, 17.88], [-8.82, -1.31, 31.05], [-0.65, 6.03, 31.11], [-7.28, 3.46, 30.48], [-2.14, 1.25, 30.24], [-9.09, -2.86, 28.96], [-2.12, -0.68, 28.98], [-1.54, 1.9, 28.16], [-0.61, 4.15, 28.07], [-8.85, -1.28, 26.83], [-0.59, 6.04, 26.79], [-7.26, 3.46, 25.98], [-2.11, 1.22, 25.93], [-9.09, -2.85, 24.65], [-2.12, -0.69, 24.62], [-1.55, 1.9, 23.8], [-0.61, 4.13, 23.76], [-8.85, -1.28, 22.51], [-0.61, 6.03, 22.46], [-7.25, 3.47, 21.66], [-2.1, 1.21, 21.62], [-9.1, -2.85, 20.39], [-2.11, -0.66, 20.0], [-1.47, 1.85, 19.52], [-0.48, 4.12, 19.43], [-5.78, 1.86, 31.05], [-6.74, -0.3, 31.11], [-4.24, 0.3, 30.48], [-8.23, 1.25, 30.24], [-6.05, 0.3, 28.96], [-8.22, -0.68, 28.98], [-7.63, 1.9, 28.16], [-6.7, -2.18, 28.07], [-5.8, 1.88, 26.83], [-6.68, -0.29, 26.79], [-4.21, 0.29, 25.98], [-8.2, 1.22, 25.93], [-6.04, 0.31, 24.65], [-8.21, -0.69, 24.62], [-7.64, 1.9, 23.81], [-6.68, -2.19, 23.76], [-5.8, 1.89, 22.5], [-6.68, -0.29, 22.45], [-4.19, 0.3, 21.61], [-8.19, 1.22, 21.62], [-6.06, 0.35, 20.36], [-8.22, -0.67, 20.24], [-7.53, 1.97, 19.56], [-6.71, -2.17, 19.48], [-2.73, 5.02, 31.05], [-3.7, 2.86, 31.11], [-1.19, 3.46, 30.48], [-5.19, 4.41, 30.24], [-3.0, 3.47, 28.96], [-5.17, 2.48, 28.98], [-4.59, -1.26, 28.16], [-3.66, 0.98, 28.07], [-2.76, 5.05, 26.83], [-3.64, 2.88, 26.79], [-1.16, 3.46, 25.98], [-5.16, 4.39, 25.93], [-3.0, 3.48, 24.65], [-5.16, 2.48, 24.62], [-4.59, -1.26, 23.8], [-3.65, 0.97, 23.75], [-2.77, 5.04, 22.49], [-3.63, 2.87, 22.41], [-1.16, 3.48, 21.61], [-5.15, 4.4, 21.58], [-2.98, 3.51, 20.29], [-5.14, 2.52, 20.2], [-4.59, -1.21, 19.44], [-3.62, 1.02, 19.47]], "relaxed_positions_A": [[-7.32, 2.11, 7.29], [-7.32, -0.0, 8.22], [-5.49, 1.05, 8.9], [-7.32, -0.0, 10.41], [-5.49, 1.05, 11.19], [-7.32, 2.11, 11.94], [-5.5, 1.04, 13.44], [-7.35, 2.11, 14.17], [-7.31, -0.01, 15.01], [-7.44, 2.17, 16.46], [-7.28, -0.0, 17.32], [-5.54, 0.98, 16.59], [-3.66, 2.11, 7.29], [-3.66, -0.0, 8.22], [-1.84, 1.05, 8.9], [-3.66, -0.0, 10.41], [-1.83, 1.05, 11.19], [-3.66, 2.11, 11.94], [-1.82, 1.07, 13.42], [-3.67, 2.13, 14.07], [-3.68, -0.0, 14.8], [-3.69, 2.04, 16.31], [-3.64, -0.03, 16.99], [-1.78, 1.04, 16.29], [-5.49, -1.05, 7.29], [-5.49, 3.16, 8.22], [-3.67, 4.22, 8.9], [-5.49, 3.16, 10.41], [-3.66, 4.22, 11.19], [-5.49, -1.06, 11.94], [-3.66, 4.24, 13.43], [-5.52, -1.08, 14.13], [-5.51, 3.13, 14.94], [-5.6, -1.18, 16.37], [-5.41, 3.04, 17.23], [-3.71, 4.18, 16.58], [-0.01, 2.11, 7.29], [-0.01, 6.33, 8.22], [-7.32, -2.11, 8.9], [-0.01, -0.0, 10.41], [-7.32, -2.11, 11.19], [-0.01, 2.11, 11.94], [-7.33, -2.13, 13.44], [-9.12, -1.05, 14.17], [-9.13, 3.17, 14.99], [-9.05, -1.0, 16.47], [-0.07, 0.01, 17.34], [-7.2, -2.11, 17.9], [-1.83, 5.28, 7.29], [-1.83, 3.16, 8.22], [-0.01, 4.22, 8.9], [-1.84, 3.16, 10.41], [-0.01, 4.22, 11.19], [-1.84, 5.27, 11.94], [-9.14, 1.05, 13.43], [-1.8, 5.28, 14.12], [-1.84, 3.18, 14.87], [-1.73, 5.2, 16.38], [-1.94, 3.13, 17.06], [-0.19, 4.16, 17.82], [-8.81, -1.3, 31.04], [-0.63, 6.04, 31.1], [-7.27, 3.47, 30.47], [-2.13, 1.26, 30.23], [-9.07, -2.85, 28.95], [-2.11, -0.67, 28.97], [-1.53, 1.91, 28.15], [-0.59, 4.16, 28.06], [-8.83, -1.27, 26.82], [-0.58, 6.05, 26.78], [-7.24, 3.47, 25.97], [-2.09, 1.23, 25.92], [-9.07, -2.84, 24.64], [-2.1, -0.68, 24.61], [-1.54, 1.9, 23.79], [-0.59, 4.13, 23.74], [-8.83, -1.27, 22.48], [-0.6, 6.04, 22.43], [-7.22, 3.49, 21.63], [-2.07, 1.23, 21.57], [-9.07, -2.85, 20.36], [-2.09, -0.66, 20.0], [-1.42, 1.86, 19.48], [-0.45, 4.13, 19.39], [-5.76, 1.87, 31.04], [-6.72, -0.29, 31.1], [-4.22, 0.31, 30.47], [-8.22, 1.26, 30.23], [-6.03, 0.31, 28.95], [-8.2, -0.67, 28.97], [-7.62, 1.91, 28.15], [-6.68, -2.17, 28.06], [-5.79, 1.89, 26.82], [-6.67, -0.28, 26.78], [-4.19, 0.3, 25.97], [-8.18, 1.23, 25.92], [-6.02, 0.32, 24.64], [-8.19, -0.68, 24.61], [-7.62, 1.9, 23.8], [-6.67, -2.19, 23.74], [-5.78, 1.9, 22.46], [-6.66, -0.27, 22.42], [-4.16, 0.32, 21.58], [-8.18, 1.25, 21.57], [-6.02, 0.36, 20.31], [-8.19, -0.67, 20.22], [-7.49, 1.97, 19.51], [-6.68, -2.16, 19.41], [-2.72, 5.03, 31.04], [-3.68, 2.87, 31.1], [-1.18, 3.47, 30.47], [-5.17, 4.42, 30.23], [-2.98, 3.48, 28.95], [-5.15, 2.49, 28.97], [-4.57, -1.25, 28.15], [-3.64, 0.99, 28.06], [-2.74, 5.06, 26.82], [-3.62, 2.89, 26.78], [-1.15, 3.47, 25.97], [-5.14, 4.4, 25.92], [-2.98, 3.49, 24.64], [-5.14, 2.49, 24.61], [-4.57, -1.26, 23.79], [-3.63, 0.97, 23.73], [-2.75, 5.05, 22.45], [-3.6, 2.88, 22.38], [-1.14, 3.48, 21.58], [-5.14, 4.42, 21.55], [-2.96, 3.52, 20.23], [-5.11, 2.52, 20.18], [-4.56, -1.21, 19.44], [-3.58, 1.03, 19.4]], "largest_force_eV_per_A": 0.03}, "notes_on_the_results": {"warnings": ["The joined cell has rearranged, moving an atom of H in DyH₂ by 1.6 Å, and another search could end elsewhere."]}, "run_times": ["structure search with the learned potential PET-MAD and D3 (132 atoms): 174 s on 16 vCPUs (Intel Xeon).", "r²SCAN+rVV10 relaxation of a slab in our DFT code, 3 runs (60 to 132 atoms): 143 to 296 s each on 16 vCPUs (Intel Xeon).", "r²SCAN+rVV10 single point of a slab in our DFT code, 3 runs (60 to 132 atoms): 71 to 521 s each on 16 vCPUs (Intel Xeon)."]}